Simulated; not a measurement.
{"formula": "Mg3IrPt2In3", "space_group": "P-62m", "property": "relaxed structure and formation energy", "method": {"name": "r²SCAN", "program": "our DFT code", "known_error": "On alloys and other crystals with few anions or none in our tests, it missed measured formation enthalpies by 0.05 eV per atom and volumes by 1.5% on average. Its competing phases and elements may have used any of our builds. Put on one zero, their energies agreed within 0.13 meV per atom in nine of ten, but about one magnetic run in fifty ended in another state."}, "notes": ["A learned potential took the relaxation's first steps, and DFT finished it. No distortion of lower symmetry was looked for, except any that an order of spins or orbitals brings, so the crystal may be unstable against one.", "The values with spin–orbit coupling rest on a further run, with no atom moved. All the others leave it out. In our tests on six compounds, our DFT code and VASP differed by 0.01 eV per atom on average in the coupling's effect on the formation energy.", "The hull is built from a list of measured and predicted phases of these elements, in the same method. Most of those were relaxed by a learned potential and then loosely by DFT, which in a few left the potential's cell as it was.", "In our tests the cohesive energies of 22 transition metals missed by 0.4 eV per atom on average, and a compound carries its elements' errors in proportion.", "The states at the Fermi level are averaged over about 0.1 eV.", "The formation energy is relative to hcp Mg, fcc Ir, fcc Pt and tetragonal In.", "Our list of phases has no other structure of this formula, so none was compared."], "structure": {"cell": {"a": 7.598, "c": 3.324}, "sites": [["Mg", "3f", 0.3866, 0, 0], ["Ir", "1a", 0, 0, 0], ["Pt", "2d", "1/3", "2/3", 0.5], ["In", "3g", 0.7178, 0, 0.5]], "relaxed_in": "r²SCAN", "before_relaxation": {"source": "a calculated one from the Alexandria database", "space_group": "P-62m", "cell": {"a": 7.694, "c": 3.307}, "sites": [["Mg", "3f", 0.3845, 0, 0], ["Ir", "1a", 0, 0, 0], ["Pt", "2d", "1/3", "2/3", 0.5], ["In", "3g", 0.7161, 0, 0.5]]}}, "values": {"formation_energy_eV_per_atom": -0.544, "energy_above_hull_meV_per_atom": 57, "cohesive_energy_eV_per_atom": 3.97, "band_gap_eV": 0.0, "states_at_fermi_level_per_eV_per_atom": 0.34, "unenhanced_sommerfeld_coefficient_mJ_per_K2_per_mol_of_atoms": 0.8, "density_g_per_cm3": 9.99, "volume_Å3_per_atom": 18.47, "magnetic_order": "none", "formation_energy_with_spin_orbit_eV_per_atom": -0.521, "band_gap_with_spin_orbit_eV": 0.0, "states_at_fermi_level_with_spin_orbit_per_eV_per_atom": 0.35, "dimensions_of_bonding": 3, "is_polar": false, "nearest_neighbours_Å": {"Ir–In": 2.71, "Pt–In": 2.75, "Mg–Pt": 2.88}, "neighbours": {"Mg": "4 Pt at 2.88 Å, 1 Ir at 2.94 Å, 6 In (2 at 3.02 and 4 at 3.11 Å) and 2 Mg at 3.32 Å", "Ir": "6 In at 2.71 Å and 3 Mg at 2.94 Å", "Pt": "3 In at 2.75 Å, 6 Mg at 2.88 Å and 2 Pt at 3.32 Å", "In": "2 Ir at 2.71 Å, 2 Pt at 2.75 Å, 6 Mg (2 at 3.02 and 4 at 3.11 Å) and 2 In at 3.32 Å"}, "shortest_distances_of_other_pairs_Å": {"Ir–Ir": 3.32}, "lowest_mixture_of_other_formulas": [{"formula": "MgIrIn", "space_group": "P4_2/mmc", "share_of_atoms": 0.333, "formation_energy_eV_per_atom": -0.412, "structure_is_by_analogy": true}, {"formula": "Mg7Pt4In5", "space_group": "P-6m2", "share_of_atoms": 0.284, "formation_energy_eV_per_atom": -0.631, "structure_is_from": "our own calculations"}, {"formula": "MgPt3In5", "space_group": "C2/c", "share_of_atoms": 0.24, "formation_energy_eV_per_atom": -0.642, "structure_is_from": "Alexandria"}, {"formula": "MgPt", "space_group": "P4/mmm", "share_of_atoms": 0.142, "formation_energy_eV_per_atom": -0.912, "structure_is_by_analogy": true}], "energy_above_that_mixture_meV_per_atom": 57}, "notes_on_the_results": {"notes": ["No lower state came from starting with parallel or opposed spins."]}, "run_times": {"relaxation_and_ground_state": ["The learned potential PET-MAD, first guess at the structure, which DFT may not use (9 atoms): 13 s on 4 vCPUs (AMD EPYC).", "Our DFT code, r²SCAN single point, 10 runs: from 11 s (9 atoms, 275 k-points, light settings) to 57 s (18 atoms, 150 k-points, spin-polarised, light settings) on 4 vCPUs (AMD EPYC), summing to 3.5 min.", "Our DFT code, r²SCAN single point, 2 runs (18 atoms, spin-polarised, light settings): 30 s (216 k-points) and 33 s (198 k-points) on 16 vCPUs (AMD EPYC).", "Our DFT code, r²SCAN relaxation (9 atoms, 300 k-points, 6 steps): 25 s on 4 vCPUs (AMD EPYC).", "Our DFT code, r²SCAN relaxation (9 atoms, 735 k-points, 5 steps): 14 s on 16 vCPUs (AMD EPYC).", "Our DFT code, r²SCAN single point with band energies (9 atoms, 324 k-points, bands at 144 k-points): 16 s on 16 vCPUs (Intel Xeon).", "Our DFT code, r²SCAN single point with density of states (9 atoms, 144 k-points, 1,152-point k-mesh for the density of states): 23 s on 4 vCPUs (AMD EPYC).", "Our DFT code, r²SCAN+SOC single point with density of states (9 atoms, 144 k-points, 1,152-point k-mesh for the density of states): 26 s on 16 vCPUs (AMD EPYC).", "Together these used 50 vCPU-minutes."]}}